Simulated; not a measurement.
{"formula": "Sr3Mg2Zn4", "space_group": "C2/m", "property": "electric field gradients and quadrupole couplings", "method": {"name": "r²SCAN", "program": "dft", "known_error": "In our tests on 74 crystals, 83 quadrupole couplings of various elements lay typically 10% from the measured ones, and within 25% four times in five, though small ones can be far off."}, "notes": ["The gradients are for atoms at rest. Vzz is the tensor's principal value of largest size. A coupling is the size of eQVzz/h, for the isotope's tabulated quadrupole moment Q (Stone, IAEA, INDC(NDS)-0833, 2021). A site's number counts its element's sites in the structure's order."], "caution": "Some of these results are doubtful; see the notes after them.", "values": {"sites": {"Sr1": {"Vzz_1e21_V_per_m2": -4.23, "asymmetry": 0.1, "isotope": "87Sr", "quadrupole_coupling_size_MHz": 31.2, "highest_NQR_line_MHz": 5.2}, "Sr2": {"Vzz_1e21_V_per_m2": 3.2, "asymmetry": 0.77, "isotope": "87Sr", "quadrupole_coupling_size_MHz": 23.6, "highest_NQR_line_MHz": 3.73}, "Mg": {"Vzz_1e21_V_per_m2": -0.92, "asymmetry": 0.34, "isotope": "25Mg", "quadrupole_coupling_size_MHz": 4.4, "highest_NQR_line_MHz": 1.29}, "Zn1": {"Vzz_1e21_V_per_m2": 3.09, "asymmetry": 0.39, "Vzz_axis": "at 81° to its shortest bond (to Zn)", "isotope": "67Zn", "quadrupole_coupling_size_MHz": 9.13, "highest_NQR_line_MHz": 2.66}, "Zn2": {"Vzz_1e21_V_per_m2": 6.49, "asymmetry": 0.21, "Vzz_axis": "at 82° to its shortest bond (to Zn)", "isotope": "67Zn", "quadrupole_coupling_size_MHz": 19.1, "highest_NQR_line_MHz": 5.7}}}, "structure": {"cell": {"a": 12.3, "b": 4.685, "c": 9.137, "beta": 111.31}, "sites": [["Sr", "2a", 0, 0, 0], ["Sr", "4i", 0.373, 0, 0.2983], ["Mg", "4i", 0.3214, 0, 0.6495], ["Zn", "4i", 0.0794, 0, 0.431], ["Zn", "4i", 0.2653, 0, 0.935]], "relaxed_in": "r²SCAN", "starting_structure": "a calculated one from the Alexandria database"}, "ground_state": {"method": "r²SCAN", "program": "dft", "energy_above_hull_meV_per_atom": 43, "magnetic_order": "none"}, "notes_on_the_results": {"notes": ["At Sr1, Sr2 and Mg, a coarser mesh of k-points may change the gradient by up to a quarter, or by 0.04 × 10²¹ V/m² where it is small."]}, "run_times": {"this_property": ["r²SCAN single point with electric field gradients, 2 runs (9 atoms): 24 s (810 k-points) and 37 s (1,728 k-points) on 16 vCPUs."]}}